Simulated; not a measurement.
{"formula": "Ag2WO4", "space_group": "Pnnm", "property": "the optical frequencies, with the atoms that move in each", "method": {"name": "lattice dynamics at Γ, starting from the crystal as relaxed in r²SCAN+D4", "program": "our DFT code", "run_in": "r²SCAN+D4", "as_run": ["Our DFT code calculated the vibrations at Γ from displacements in r²SCAN+D4, for the relaxed crystal."], "in_general": "The harmonic frequencies at the zone centre of the primitive cell are calculated in the ground state's own method and magnetic order, for a metal or an insulator. They leave out the longitudinal shift, anharmonicity and the rest of the zone, so they can't show that a crystal is stable. Against 15 or more crystals' measurements, r²SCAN's and HSE06's highest frequency was typically 2 or 3% off, more if soft. Our DFT code gives the force constants, or VASP the forces on displaced atoms, from which our own scripts take them. The scripts impose the crystal's symmetry and the acoustic sum rule, and find the modes.", "caveats": ["An imaginary frequency means that in r²SCAN+D4 the crystal would distort along that vibration."]}, "notes": ["Our DFT code calculated the vibrations at Γ from displacements in r²SCAN+D4, for the relaxed crystal."], "caution": "Some of these results are doubtful; see the notes after them.", "values": {"lowest_optical_vibration_at_Γ_in_cm⁻¹": -23, "highest_vibration_at_Γ_without_the_longitudinal_shift_in_cm⁻¹": 892}, "structure": {"cell": {"a": 6.187, "b": 10.099, "c": 11.883}, "sites": [["Ag", "2a", 0, 0, 0], ["Ag", "2c", 0, 0.5, 0], ["Ag", "4e", 0, 0, 0.278], ["Ag", "8h", 0.0125, 0.2451, 0.1464], ["W", "4f", 0, 0.5, 0.3539], ["W", "4g", 0.4849, 0.7251, 0], ["O", "4g", 0.2997, 0.3923, 0], ["O", "4g", 0.3387, 0.9165, 0], ["O", "8h", 0.1636, 0.6548, 0.3878], ["O", "8h", 0.1842, 0.175, 0.3846], ["O", "8h", 0.1852, 0.4229, 0.2598]], "relaxed_in": "r²SCAN+D4", "starting_structure": "a calculated one from the Materials Project"}, "notes_on_the_results": {"notes": ["Optical vibrations at Γ in cm⁻¹, each with the element that has the largest share of its kinetic energy: 23i (51% Ag), 16 (44% W), 18 (55% Ag), 25 (50% Ag), 30 (90% Ag), 35 (91% Ag), 40 (48% W), 40 (92% Ag), 41 (98% Ag), 42 (91% Ag), 48 (60% W), 48 (95% Ag), 49 (83% Ag), 50 (58% Ag), 50 (96% Ag), 52 (91% Ag), 54 (56% Ag), 55 (56% Ag), 55 (86% Ag), 55 (83% Ag), 57 (65% Ag), 59 (84% Ag), 59 (81% Ag), 61 (79% Ag), 62 (46% W), 63 (93% Ag), 64 (45% Ag), 65 (65% Ag), 69 (70% Ag), 69 (95% Ag), 70 (92% Ag), 72 (67% Ag), 73 (90% Ag), 79 (88% Ag), 82 (71% Ag), 82 (86% Ag), 86 (90% Ag), 86 (88% Ag), 89 (93% Ag), 89 (90% Ag), 92 (66% Ag), 92 (83% Ag), 95 (88% Ag), 107 (70% Ag), 109 (58% Ag), 110 (43% Ag), 112 (59% Ag), 113 (68% Ag), 114 (58% Ag), 118 (71% Ag), 119 (76% W), 119 (36% Ag), 122 (71% W), 123 (57% W), 127 (81% Ag), 128 (45% O), 130 (84% Ag), 131 (52% W), 141 (61% O), 158 (42% O), 158 (42% Ag), 164 (44% Ag), 164 (49% Ag), 165 (47% Ag), 167 (52% Ag), 168 (83% O), 169 (87% O), 176 (57% O), 181 (60% O), 186 (79% W), 188 (80% W), 190 (39% Ag), 193 (63% W), 194 (51% W), 198 (42% Ag), 209 (65% W), 211 (61% W), 214 (86% O), 216 (79% O), 219 (81% O), 220 (86% O), 221 (87% O), 222 (89% O), 236 (85% O), 238 (65% O), 240 (79% O), 242 (71% O), 250 (96% O), 269 (88% O), 270 (92% O), 273 (97% O), 289 (83% O), 292 (93% O), 294 (85% O), 296 (99% O), 298 (96% O), 309 (97% O), 329 (88% O), 330 (86% O), 335 (93% O), 339 (94% O), 344 (90% O), 344 (92% O), 347 (93% O), 351 (91% O), 351 (93% O), 354 (96% O), 355 (96% O), 364 (98% O), 364 (92% O), 364 (100% O), 365 (87% O), 370 (91% O), 382 (99% O), 388 (93% O), 390 (86% O), 393 (93% O), 397 (95% O), 397 (84% O), 398 (92% O), 409 (90% O), 411 (89% O), 417 (94% O), 436 (99% O), 438 (97% O), 443 (95% O), 445 (96% O), 480 (99% O), 481 (100% O), 483 (99% O), 483 (100% O), 508 (99% O), 510 (99% O), 550 (96% O), 551 (95% O), 557 (97% O), 573 (97% O), 591 (94% O), 594 (94% O), 633 (96% O), 640 (94% O), 663 (95% O), 663 (96% O), 674 (95% O), 698 (95% O), 745 (92% O), 751 (91% O), 751 (92% O), 779 (91% O), 781 (92% O), 781 (91% O), 787 (92% O), 793 (91% O), 799 (92% O), 809 (92% O), 813 (91% O), 815 (91% O), 866 (98% O), 869 (98% O), 870 (97% O), 879 (97% O), 888 (98% O), 889 (97% O), 889 (97% O), 892 (97% O). In a polar crystal these are the transverse frequencies.", "An imaginary frequency means that in r²SCAN+D4 the crystal would distort along that vibration. Moving the atoms along the vibration at 23i cm⁻¹ would lower the space group to P2_1/c.", "By site, the lowest vibration's kinetic energy is 35% Ag3, 18% O5, 16% Ag4 and 10% W1.", "With an imaginary vibration, no element's frequency in step with its copies is given, nor the root mean square of all."]}, "run_times": {"this_calculation": ["Our DFT code, r²SCAN+D4 finite-difference Γ-point phonons with their ground state (56 atoms, 24 k-points): 46 min on 16 vCPUs (AMD EPYC)."]}}